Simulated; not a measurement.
{"subject": "Diffusion of In along the Σ3 (111)[1-10] symmetric tilt boundary of Mo (bcc)", "series": ["Solutes and the host's own atoms diffusing along the Σ3 (111)[1-10] symmetric tilt boundary of Mo (bcc), in which the moving element changes", "Diffusion of In along grain boundaries of Mo (bcc), in which the boundary changes", "Diffusion of In along the Σ3 (111)[1-10] symmetric tilt boundary of metals, in which the host changes"], "method": "Plane-wave PAW r²SCAN, at a cutoff of 450 eV, with no spin–orbit coupling, zero-point energy, tunnelling or entropy. The periodic cell has 120 sites and one defect, 8.9 Å from its images. Its size is fixed, as are the atoms at its second boundary, 13.9 Å away. The perfect crystal's cell has 128 sites, and meshes that are about as dense. A learned potential proposed the defect's forms and the hops between them, some of several atoms at once, within about 4.5 Å of the boundary. An optimiser of ours then relaxed on r²SCAN's forces the forms that might be lowest, and the forms and saddles of the lowest routes, aiming at 0.03 eV/Å, on 6 k-points and with a Gaussian smearing of 0.25 eV. Those runs had no spin. It passed by those of the host's hops that the potential, corrected by the case's DFT results, put about 0.3 eV or more under their route's top. Hops in which atoms pass from site to site in a ring round the cell were left out. Each relaxed hop was traced from end to end, in steps that move no atom by more than about 1 Å, so a short one may have no points but its ends and its top. No frequencies were calculated. Each energy is a single point on 30 k-points, with a search for lower electronic states, extrapolated from a smearing of 0.15 eV. There the program solves a few k-points and interpolates to the rest, and the search's trials take a coarser mesh. The other methods are such single points on r²SCAN's deciding structures, on 30 k-points, scaled to their own volume of Mo: PBEsol (300 eV, lengths × 0.9932) and RPBE (300 eV, lengths × 1.008). Lengths, charges and moments are r²SCAN's. A route is a chain of hops that carries In on without end, at least partly along the named direction, and its migration barrier is its highest point over that defect's lowest form. A guest and its vacancy or extra atom travel together, within about half the cell's width, so routes on which they part are left out. Each activation energy counts from the lowest state in its own cell, so where the boundary binds the mover it can have a higher one than the crystal and still carry more. An activation energy adds the cost of forming that defect from the lowest state of In in the same cell, with the host's atoms taken from or given to the perfect crystal.", "known_errors": "In random cases without a gap, a second search, twice as hard and on another potential, changed the easiest direction's value by 0.03 eV on average (2% of the mean value), and by over 0.1 eV in 4 of 32, and the other direction's by 0.02 eV on average (1% of the mean value), and by over 0.1 eV in 3 of 32. In tests, mostly of metals' grain boundaries, a new search in a cell of about twice the area changed the easiest direction's value by 0.15 eV on average (8% of the mean value), and by over 0.1 eV in 7 of 12, and the other direction's by 0.13 eV on average (6% of the mean value), and by over 0.1 eV in 3 of 11. One ordered boundary or interface at 0 K isn't a real one, which is more disordered and has many routes.", "lab_check": "This sort missed its lab check, of activation energies in metals. Differences between guests in one metal were off by 0.41 eV, or 148% of their measured size. Differences between metals' self-diffusion were off by 0.50 eV, or 54% of their measured size. Most guests' measurements are of the triple product, which includes segregation, and were compared with the route's top over the guest in the perfect crystal. The median of three of our higher-energy boundaries stood for a polycrystal. Each was taken in its easiest direction, though a real polycrystal needs the harder ones too.", "clean_boundary": {"method": "r²SCAN", "crystal": "bcc", "sigma": 3, "disorientation_deg": 60.0, "energy_J_m2": 2.026, "excess_volume_A": 0.26, "work_of_separation_J_m2": 4.41, "roomiest_hole_radius_A": 2.1, "roomiest_hole_radius_in_the_bulk_A": 1.76, "repeat_in_coincidence_cells": 1, "found_by": "A search of 2,861 trials on interatomic potentials, ranked by the learned PET-MAD, varied the grains' slide, the boundary's number of atoms and its repeat, at the crystal's composition. r²SCAN relaxed the lowest candidates, and this is the lowest of those that ended soundly, or the simplest that ties with it. Another form lies within 3% of its energy."}, "in_the_perfect_crystal": [{"defect": "In on a site", "searched": {"PET-MAD": {"starts": 5, "forms": 1}, "r²SCAN": {"forms": 1}}, "forms": [{"form": "A", "In": {"neighbours_A": {"Mo": [2.8, 2.8, 2.81, 2.81, 2.81, 2.81, 2.81, 2.81, 3.13, 3.13, 3.13, 3.13, 3.13, 3.13]}, "next_atom_beyond_those_A": 4.47, "Voronoi_volume_A3": 16.6, "from_the_nearest_Mo_site_A": 0.0, "Bader_charge_e": -0.07}, "over_the_lowest_form_eV": {"r²SCAN": 0.0}}], "lowest_form_over_the_lowest_state_of_In_here_eV": {"r²SCAN": 0.0, "PBEsol": 0.0, "RPBE": 0.0}}, {"defect": "In in place of Mo, with one Mo vacancy", "searched": {"PET-MAD": {"starts": 25, "forms": 6, "paths": 13}, "r²SCAN": {"forms": 2, "paths": 2}}, "forms": [{"form": "A", "In": {"neighbours_A": {"Mo": [2.76, 2.76, 2.76, 2.87, 2.87, 2.87, 2.99, 3.0, 3.0, 3.02, 3.29, 3.29, 3.29]}, "next_atom_beyond_those_A": 4.21, "Voronoi_volume_A3": 18.7, "from_the_nearest_Mo_site_A": 0.28, "Bader_charge_e": -0.05}, "emptiest_Mo_site_before_it_was_emptied": {"neighbours_A": {"Mo": [2.73, 2.73, 2.73, 2.73, 2.73, 2.73, 2.73, 2.73, 3.15, 3.15, 3.15, 3.15, 3.15, 3.15]}, "next_atom_beyond_those_A": 4.46, "Voronoi_volume_A3": 15.6}, "nearest_atom_to_that_site_now_A": 2.45, "In_to_that_A": 2.45, "over_the_lowest_form_eV": {"r²SCAN": 0.0}}, {"form": "B", "In": {"neighbours_A": {"Mo": [2.8, 2.81, 2.81, 2.81, 2.81, 2.81, 2.82, 2.82, 3.12, 3.12, 3.12, 3.12, 3.15, 3.15]}, "next_atom_beyond_those_A": 4.45, "Voronoi_volume_A3": 16.6, "from_the_nearest_Mo_site_A": 0.02, "Bader_charge_e": -0.06}, "emptiest_Mo_site_before_it_was_emptied": {"neighbours_A": {"Mo": [2.73, 2.73, 2.73, 2.73, 2.73, 2.73, 2.73, 2.73, 3.15, 3.15, 3.15, 3.15, 3.15, 3.15]}, "next_atom_beyond_those_A": 4.46, "Voronoi_volume_A3": 15.6}, "nearest_atom_to_that_site_now_A": 2.68, "In_to_that_A": 4.44, "over_the_lowest_form_eV": {"r²SCAN": 0.57}}], "lowest_form_over_the_lowest_state_of_In_here_eV": {"r²SCAN": 2.49, "PBEsol": 2.42, "RPBE": 2.2}, "main_hops": [{"hop": 1, "between_forms": ["A", "A"], "atoms_that_move_A": [["In", 2.17]], "In_at_the_top": {"neighbours_A": {"Mo": [2.73, 2.73, 2.73, 2.73, 2.73, 2.73]}, "next_atom_beyond_those_A": 3.4, "Voronoi_volume_A3": 20.2, "Bader_charge_e": 0.03}, "top_over_its_two_ends_eV": {"r²SCAN": [0.55, 0.55]}, "top_over_the_lowest_form_eV": {"r²SCAN": 0.55}}, {"hop": 2, "between_forms": ["A", "B"], "atoms_that_move_A": [["Mo", 2.67]], "Mo_at_the_top": {"neighbours_A": {"Mo": [2.64, 2.66, 2.66, 2.7, 2.7, 2.76, 3.2, 3.2], "In": [3.07]}, "next_atom_beyond_those_A": 3.59, "Voronoi_volume_A3": 19.1, "Bader_charge_e": 0.11}, "top_over_its_two_ends_eV": {"r²SCAN": [1.62, 1.05]}, "top_over_the_lowest_form_eV": {"r²SCAN": 1.62}}], "lowest_route_in_any_direction": {"hops_in_a_repeat": 7, "repeat_A": 2.74, "highest_hop": 2, "migration_barrier_eV": {"r²SCAN": 1.62, "PBEsol": 1.52, "RPBE": 1.46}}}, {"defect": "In as an interstitial, or on a site beside an interstitial Mo atom", "not_calculated": "The learned potential put this defect's forms, and any routes that it found, over 1 eV above another's."}], "at_the_boundary": [{"defect": "In on a site", "searched": {"PET-MAD": {"starts": 25, "forms": 9}, "r²SCAN": {"forms": 1}}, "forms": [{"form": "A", "In": {"height_A": 0.01, "neighbours_A": {"Mo": [2.86, 2.87, 2.89, 2.89, 2.91, 2.92, 2.97, 2.98, 3.13, 3.14, 3.22, 3.23, 3.3, 3.31]}, "next_atom_beyond_those_A": 4.45, "Voronoi_volume_A3": 19.0, "from_the_nearest_Mo_site_A": 0.0, "Bader_charge_e": -0.04}, "over_the_lowest_form_eV": {"r²SCAN": 0.0}}], "lowest_form_over_the_lowest_state_of_In_here_eV": {"r²SCAN": 0.0, "PBEsol": 0.0, "RPBE": 0.0}}, {"defect": "In in place of Mo, with one Mo vacancy", "searched": {"PET-MAD": {"starts": 261, "forms": 233, "paths": 296}, "r²SCAN": {"forms": 32, "paths": 14, "further_tops_looked_at": 13}}, "forms": [{"form": "A", "In": {"height_A": 1.38, "neighbours_A": {"Mo": [2.82, 2.84, 2.84, 2.85, 2.86, 2.9, 3.14, 3.17, 3.17, 3.24, 3.28, 3.35]}, "next_atom_beyond_those_A": 3.64, "Voronoi_volume_A3": 19.8, "from_the_nearest_Mo_site_A": 0.6, "Bader_charge_e": 0.04}, "emptiest_Mo_site_before_it_was_emptied": {"height_A": 1.22, "neighbours_A": {"Mo": [2.44, 2.57, 2.66, 2.67, 2.67, 2.74, 2.83, 2.96, 3.05, 3.05, 3.05]}, "next_atom_beyond_those_A": 3.89, "Voronoi_volume_A3": 15.4}, "nearest_atom_to_that_site_now_A": 2.2, "In_to_that_A": 2.36, "host_atoms_well_off_their_sites": 3, "over_the_lowest_form_eV": {"r²SCAN": 0.0}}, {"form": "B", "In": {"height_A": 0.04, "neighbours_A": {"Mo": [2.83, 2.87, 2.87, 2.88, 2.91, 2.95, 2.99, 2.99, 3.02, 3.16, 3.19, 3.23, 3.34]}, "next_atom_beyond_those_A": 4.38, "Voronoi_volume_A3": 19.1, "from_the_nearest_Mo_site_A": 0.1, "Bader_charge_e": -0.16}, "emptiest_Mo_site_before_it_was_emptied": {"height_A": 1.21, "neighbours_A": {"Mo": [2.44, 2.57, 2.66, 2.67, 2.67, 2.73, 2.87, 2.95, 3.05, 3.05, 3.05]}, "next_atom_beyond_those_A": 3.91, "Voronoi_volume_A3": 15.4}, "nearest_atom_to_that_site_now_A": 2.09, "In_to_that_A": 2.63, "over_the_lowest_form_eV": {"r²SCAN": 0.1}}, {"form": "C", "In": {"height_A": 1.38, "neighbours_A": {"Mo": [2.79, 2.8, 2.82, 2.86, 2.87, 2.91, 3.1, 3.14, 3.25, 3.26, 3.29, 3.37]}, "next_atom_beyond_those_A": 3.67, "Voronoi_volume_A3": 19.7, "from_the_nearest_Mo_site_A": 0.64, "Bader_charge_e": 0.02}, "emptiest_Mo_site_before_it_was_emptied": {"height_A": 1.22, "neighbours_A": {"Mo": [2.44, 2.57, 2.66, 2.67, 2.67, 2.74, 2.83, 2.96, 3.05, 3.05, 3.05]}, "next_atom_beyond_those_A": 3.89, "Voronoi_volume_A3": 15.4}, "nearest_atom_to_that_site_now_A": 2.14, "In_to_that_A": 2.27, "host_atoms_well_off_their_sites": 2, "over_the_lowest_form_eV": {"r²SCAN": 0.14}}, {"form": "D", "In": {"height_A": 1.41, "neighbours_A": {"Mo": [2.79, 2.79, 2.81, 2.86, 2.87, 2.93, 3.11, 3.11, 3.25, 3.3, 3.3, 3.31]}, "next_atom_beyond_those_A": 3.67, "Voronoi_volume_A3": 19.7, "from_the_nearest_Mo_site_A": 0.67, "Bader_charge_e": 0.01}, "emptiest_Mo_site_before_it_was_emptied": {"height_A": 1.22, "neighbours_A": {"Mo": [2.44, 2.57, 2.66, 2.67, 2.67, 2.74, 2.83, 2.96, 3.05, 3.05, 3.05]}, "next_atom_beyond_those_A": 3.89, "Voronoi_volume_A3": 15.4}, "nearest_atom_to_that_site_now_A": 2.09, "In_to_that_A": 2.16, "host_atoms_well_off_their_sites": 1, "over_the_lowest_form_eV": {"r²SCAN": 0.19}}, {"form": "E", "In": {"height_A": 1.34, "neighbours_A": {"Mo": [2.59, 2.6, 2.81, 2.85, 2.89, 2.94, 2.95, 2.95, 2.95, 3.0, 3.05]}, "next_atom_beyond_those_A": 4.1, "Voronoi_volume_A3": 17.2, "from_the_nearest_Mo_site_A": 0.27, "Bader_charge_e": -0.35}, "emptiest_Mo_site_before_it_was_emptied": {"height_A": 1.22, "neighbours_A": {"Mo": [2.44, 2.57, 2.66, 2.67, 2.67, 2.74, 2.83, 2.96, 3.05, 3.05, 3.05]}, "next_atom_beyond_those_A": 3.89, "Voronoi_volume_A3": 15.4}, "nearest_atom_to_that_site_now_A": 1.93, "In_to_that_A": 4.4, "host_atoms_well_off_their_sites": 2, "over_the_lowest_form_eV": {"r²SCAN": 0.72}}, {"form": "F", "In": {"height_A": 1.4, "neighbours_A": {"Mo": [2.59, 2.6, 2.82, 2.86, 2.87, 2.94, 2.97, 2.99, 3.0, 3.01, 3.08]}, "next_atom_beyond_those_A": 4.07, "Voronoi_volume_A3": 17.5, "from_the_nearest_Mo_site_A": 0.2, "Bader_charge_e": -0.33}, "emptiest_Mo_site_before_it_was_emptied": {"height_A": 1.22, "neighbours_A": {"Mo": [2.44, 2.57, 2.66, 2.67, 2.67, 2.74, 2.83, 2.96, 3.05, 3.05, 3.05]}, "next_atom_beyond_those_A": 3.89, "Voronoi_volume_A3": 15.4}, "nearest_atom_to_that_site_now_A": 1.69, "In_to_that_A": 4.38, "host_atoms_well_off_their_sites": 3, "over_the_lowest_form_eV": {"r²SCAN": 0.74}}, {"form": "G", "In": {"height_A": 1.39, "neighbours_A": {"Mo": [2.58, 2.59, 2.77, 2.82, 2.85, 2.95, 2.96, 2.97, 2.98, 3.01, 3.02]}, "next_atom_beyond_those_A": 4.04, "Voronoi_volume_A3": 17.0, "from_the_nearest_Mo_site_A": 0.35, "Bader_charge_e": -0.36}, "emptiest_Mo_site_before_it_was_emptied": {"height_A": 1.22, "neighbours_A": {"Mo": [2.44, 2.57, 2.66, 2.67, 2.67, 2.74, 2.83, 2.96, 3.05, 3.05, 3.05]}, "next_atom_beyond_those_A": 3.89, "Voronoi_volume_A3": 15.4}, "nearest_atom_to_that_site_now_A": 1.95, "In_to_that_A": 4.41, "host_atoms_well_off_their_sites": 3, "over_the_lowest_form_eV": {"r²SCAN": 0.81}}, {"form": "H", "In": {"height_A": 1.35, "neighbours_A": {"Mo": [2.59, 2.6, 2.83, 2.83, 2.87, 2.95, 2.99, 3.0, 3.0, 3.02, 3.08]}, "next_atom_beyond_those_A": 4.01, "Voronoi_volume_A3": 17.5, "from_the_nearest_Mo_site_A": 0.25, "Bader_charge_e": -0.33}, "emptiest_Mo_site_before_it_was_emptied": {"height_A": 1.22, "neighbours_A": {"Mo": [2.44, 2.57, 2.66, 2.67, 2.67, 2.74, 2.83, 2.96, 3.05, 3.05, 3.05]}, "next_atom_beyond_those_A": 3.89, "Voronoi_volume_A3": 15.4}, "nearest_atom_to_that_site_now_A": 1.69, "In_to_that_A": 4.34, "host_atoms_well_off_their_sites": 2, "over_the_lowest_form_eV": {"r²SCAN": 0.85}}], "lowest_form_over_the_lowest_state_of_In_here_eV": {"r²SCAN": 1.07, "PBEsol": 0.93, "RPBE": 0.92}, "main_hops": [{"hop": 1, "between_forms": ["F", "D"], "atoms_that_move_A": [["In", 2.07], ["Mo", 1.76], ["Mo", 0.94], ["Mo", 0.94]], "In_at_the_top": {"height_A": 1.38, "neighbours_A": {"Mo": [2.68, 2.69, 2.72, 2.77, 2.78, 2.8, 2.82]}, "next_atom_beyond_those_A": 3.12, "Voronoi_volume_A3": 18.1, "Bader_charge_e": -0.23}, "top_over_its_two_ends_eV": {"r²SCAN": [0.3, 0.85]}, "top_over_the_lowest_form_eV": {"r²SCAN": 1.04}}, {"hop": 2, "between_forms": ["one that isn't listed", "one that isn't listed"], "atoms_that_move_A": [["Mo", 2.46], ["Mo", 2.42]], "Mo_at_the_top": {"height_A": 1.41, "neighbours_A": {"Mo": [2.6, 2.61, 2.69, 2.73, 2.78, 2.83, 2.98, 3.01]}, "next_atom_beyond_those_A": 3.36, "Voronoi_volume_A3": 18.3, "Bader_charge_e": 0.08}, "top_over_the_lowest_form_eV": {"r²SCAN": 1.1}}, {"hop": 3, "between_forms": ["F", "H"], "atoms_that_move_A": [["Mo", 2.11], ["Mo", 2.04], ["Mo", 1.34], ["Mo", 0.95], ["Mo", 0.81]], "Mo_at_the_top": {"height_A": 1.39, "neighbours_A": {"Mo": [2.63, 2.69, 2.7, 2.7, 2.72, 2.73, 2.76, 3.05, 3.06, 3.11, 3.32, 3.38]}, "next_atom_beyond_those_A": 4.05, "Voronoi_volume_A3": 16.8, "Bader_charge_e": 0.05}, "top_over_its_two_ends_eV": {"r²SCAN": [0.38, 0.27]}, "top_over_the_lowest_form_eV": {"r²SCAN": 1.12}}, {"hop": 4, "between_forms": ["E", "F"], "atoms_that_move_A": [["Mo", 2.4], ["Mo", 2.1], ["Mo", 1.21], ["Mo", 0.89], ["Mo", 0.84]], "Mo_at_the_top": {"height_A": 1.37, "neighbours_A": {"Mo": [2.62, 2.62, 2.64, 2.65, 2.67, 2.74, 2.79, 3.0, 3.15, 3.23]}, "next_atom_beyond_those_A": 3.33, "Voronoi_volume_A3": 16.5, "Bader_charge_e": 0.02}, "top_over_its_two_ends_eV": {"r²SCAN": [0.42, 0.4]}, "top_over_the_lowest_form_eV": {"r²SCAN": 1.14}}, {"hop": 5, "between_forms": ["H", "E"], "atoms_that_move_A": [["Mo", 1.82], ["Mo", 1.67], ["Mo", 0.82]], "Mo_at_the_top": {"height_A": 1.37, "neighbours_A": {"Mo": [2.58, 2.59, 2.67, 2.69, 2.78, 2.82, 2.84, 3.06, 3.1], "In": [2.96]}, "next_atom_beyond_those_A": 3.52, "Voronoi_volume_A3": 16.9, "Bader_charge_e": 0.0}, "top_over_its_two_ends_eV": {"r²SCAN": [0.29, 0.42]}, "top_over_the_lowest_form_eV": {"r²SCAN": 1.14}}], "lowest_route_along_[1-10]": {"hops_in_a_repeat": 10, "repeat_A": {"[1-10]": 2.23, "[11-2]": 3.86}, "highest_hop": 5, "migration_barrier_eV": {"r²SCAN": 1.14, "PBEsol": 1.1, "RPBE": 1.09}}, "lowest_route_along_[11-2]": {"hops_in_a_repeat": 10, "repeat_A": {"[1-10]": 2.23, "[11-2]": 3.86}, "highest_hop": 5, "migration_barrier_eV": {"r²SCAN": 1.14, "PBEsol": 1.1, "RPBE": 1.1}}}, {"defect": "In as an interstitial, or on a site beside an interstitial Mo atom", "searched": {"PET-MAD": {"starts": 208, "forms": 76, "paths": 1080}, "r²SCAN": {"forms": 29, "paths": 13, "further_tops_looked_at": 29}}, "forms": [{"form": "A", "In": {"height_A": 2.7, "neighbours_A": {"Mo": [2.74, 2.77, 2.77, 2.95, 2.95, 2.96, 2.96, 3.06, 3.07, 3.11, 3.11, 3.24, 3.25]}, "next_atom_beyond_those_A": 3.64, "Voronoi_volume_A3": 18.5, "from_the_nearest_Mo_site_A": 0.29, "Bader_charge_e": -0.03}, "Mo_atom_farthest_off_a_site": {"height_A": 0.35, "neighbours_A": {"Mo": [2.32, 2.5, 2.64, 2.67, 2.7, 2.78, 2.79, 2.88, 3.0, 3.01, 3.04]}, "next_atom_beyond_those_A": 3.39, "Voronoi_volume_A3": 14.7, "from_the_nearest_Mo_site_A": 1.58}, "In_to_that_A": 3.68, "host_atoms_well_off_their_sites": 4, "over_the_lowest_form_eV": {"r²SCAN": 0.0}}, {"form": "B", "In": {"height_A": 2.71, "neighbours_A": {"Mo": [2.73, 2.75, 2.79, 2.94, 2.95, 2.97, 3.0, 3.01, 3.08, 3.12, 3.15, 3.21, 3.22]}, "next_atom_beyond_those_A": 3.58, "Voronoi_volume_A3": 18.5, "from_the_nearest_Mo_site_A": 0.2, "Bader_charge_e": -0.03}, "Mo_atom_farthest_off_a_site": {"height_A": 0.35, "neighbours_A": {"Mo": [2.32, 2.5, 2.65, 2.66, 2.71, 2.75, 2.83, 2.88, 3.0, 3.01, 3.03]}, "next_atom_beyond_those_A": 3.39, "Voronoi_volume_A3": 14.7, "from_the_nearest_Mo_site_A": 1.57}, "In_to_that_A": 3.74, "host_atoms_well_off_their_sites": 4, "over_the_lowest_form_eV": {"r²SCAN": 0.02}}, {"form": "C", "In": {"height_A": 2.67, "neighbours_A": {"Mo": [2.73, 2.74, 2.79, 2.94, 2.96, 2.97, 3.0, 3.02, 3.07, 3.13, 3.16, 3.2, 3.21]}, "next_atom_beyond_those_A": 3.59, "Voronoi_volume_A3": 18.5, "from_the_nearest_Mo_site_A": 0.39, "Bader_charge_e": -0.03}, "Mo_atom_farthest_off_a_site": {"height_A": 0.37, "neighbours_A": {"Mo": [2.33, 2.51, 2.66, 2.67, 2.71, 2.8, 2.8, 2.83, 3.0, 3.03, 3.04]}, "next_atom_beyond_those_A": 3.48, "Voronoi_volume_A3": 14.8, "from_the_nearest_Mo_site_A": 1.55}, "In_to_that_A": 3.59, "host_atoms_well_off_their_sites": 4, "over_the_lowest_form_eV": {"r²SCAN": 0.02}}, {"form": "D", "In": {"height_A": 0.0, "neighbours_A": {"Mo": [2.74, 2.76, 2.77, 2.95, 2.96, 2.96, 2.96, 3.06, 3.07, 3.1, 3.11, 3.24, 3.25]}, "next_atom_beyond_those_A": 3.65, "Voronoi_volume_A3": 18.5, "from_the_nearest_Mo_site_A": 0.22, "Bader_charge_e": -0.03}, "Mo_atom_farthest_off_a_site": {"height_A": 0.01, "neighbours_A": {"Mo": [2.34, 2.34, 2.63, 2.64, 2.83, 2.83, 2.93, 2.94, 2.94, 2.94], "In": [2.74]}, "next_atom_beyond_those_A": 3.89, "Voronoi_volume_A3": 14.2, "from_the_nearest_Mo_site_A": 1.92}, "In_to_that_A": 2.74, "host_atoms_well_off_their_sites": 1, "over_the_lowest_form_eV": {"r²SCAN": 0.17}}, {"form": "E", "In": {"height_A": 2.72, "neighbours_A": {"Mo": [2.76, 2.79, 2.85, 2.87, 2.88, 2.89, 2.94, 2.98, 3.04, 3.08, 3.08, 3.16, 3.27, 3.55, 3.58]}, "next_atom_beyond_those_A": 4.14, "Voronoi_volume_A3": 17.9, "from_the_nearest_Mo_site_A": 0.29, "Bader_charge_e": 0.02}, "Mo_atom_farthest_off_a_site": {"height_A": 0.21, "neighbours_A": {"Mo": [2.32, 2.41, 2.63, 2.64, 2.7, 2.73, 2.82, 2.88, 2.9, 3.01, 3.03]}, "next_atom_beyond_those_A": 3.58, "Voronoi_volume_A3": 14.3, "from_the_nearest_Mo_site_A": 1.71}, "In_to_that_A": 3.58, "host_atoms_well_off_their_sites": 3, "over_the_lowest_form_eV": {"r²SCAN": 0.74}}, {"form": "F", "In": {"height_A": 2.69, "neighbours_A": {"Mo": [2.47, 2.47, 2.75, 2.75, 2.75, 2.84, 2.84, 2.87, 2.88, 2.92, 2.93]}, "next_atom_beyond_those_A": 3.87, "Voronoi_volume_A3": 15.2, "from_the_nearest_Mo_site_A": 0.79, "Bader_charge_e": -0.3}, "Mo_atom_farthest_off_a_site": {"height_A": 0.22, "neighbours_A": {"Mo": [2.42, 2.63, 2.65, 2.66, 2.84, 2.87, 2.89, 2.95, 2.97, 2.97], "In": [2.47]}, "next_atom_beyond_those_A": 3.58, "Voronoi_volume_A3": 14.8, "from_the_nearest_Mo_site_A": 1.71}, "In_to_that_A": 2.47, "host_atoms_well_off_their_sites": 4, "over_the_lowest_form_eV": {"r²SCAN": 1.19}}], "lowest_form_over_the_lowest_state_of_In_here_eV": {"r²SCAN": 1.11, "PBEsol": 1.1, "RPBE": 1.05}, "main_hops": [{"hop": 1, "between_forms": ["F", "C"], "atoms_that_move_A": [["In", 2.46], ["Mo", 2.42]], "In_at_the_top": {"height_A": 2.63, "neighbours_A": {"Mo": [2.6, 2.61, 2.63, 2.64, 2.64, 2.71, 2.8, 3.08, 3.23, 3.27, 3.28]}, "next_atom_beyond_those_A": 3.89, "Voronoi_volume_A3": 17.0, "Bader_charge_e": -0.2}, "top_over_its_two_ends_eV": {"r²SCAN": [0.86, 2.02]}, "top_over_the_lowest_form_eV": {"r²SCAN": 2.04}}, {"hop": 2, "between_forms": ["F", "B"], "atoms_that_move_A": [["In", 2.45], ["Mo", 2.42]], "In_at_the_top": {"height_A": 2.75, "neighbours_A": {"Mo": [2.61, 2.61, 2.62, 2.64, 2.64, 2.72, 2.79, 3.07, 3.25, 3.28, 3.28]}, "next_atom_beyond_those_A": 3.86, "Voronoi_volume_A3": 17.0, "Bader_charge_e": -0.2}, "top_over_its_two_ends_eV": {"r²SCAN": [0.86, 2.03]}, "top_over_the_lowest_form_eV": {"r²SCAN": 2.05}}, {"hop": 3, "between_forms": ["one that isn't listed", "one that isn't listed"], "atoms_that_move_A": [["Mo", 1.36], ["Mo", 1.28]], "Mo_at_the_top": {"height_A": 0.02, "neighbours_A": {"Mo": [2.58, 2.58, 2.59, 2.64, 2.68, 2.7, 2.72, 3.07], "In": [2.93]}, "next_atom_beyond_those_A": 3.27, "Voronoi_volume_A3": 16.2, "Bader_charge_e": 0.02}, "top_over_the_lowest_form_eV": {"r²SCAN": 2.06}}, {"hop": 4, "between_forms": ["F", "E"], "atoms_that_move_A": [["Mo", 2.57], ["In", 2.39], ["Mo", 1.17]], "In_at_the_top": {"height_A": 2.67, "neighbours_A": {"Mo": [2.6, 2.61, 2.62, 2.63, 2.66, 2.71, 2.79, 3.15, 3.22, 3.22, 3.26]}, "next_atom_beyond_those_A": 3.93, "Voronoi_volume_A3": 17.0, "Bader_charge_e": -0.2}, "top_over_its_two_ends_eV": {"r²SCAN": [0.88, 1.33]}, "top_over_the_lowest_form_eV": {"r²SCAN": 2.07}}, {"hop": 5, "between_forms": ["one that isn't listed", "one that isn't listed"], "atoms_that_move_A": [["Mo", 1.26], ["Mo", 1.13]], "Mo_at_the_top": {"height_A": 0.05, "neighbours_A": {"Mo": [2.58, 2.61, 2.62, 2.63, 2.67, 2.68, 2.73, 3.0], "In": [2.98]}, "next_atom_beyond_those_A": 3.26, "Voronoi_volume_A3": 16.2, "Bader_charge_e": 0.02}, "top_over_the_lowest_form_eV": {"r²SCAN": 2.07}}], "lowest_route_along_[1-10]": {"hops_in_a_repeat": 3, "repeat_A": {"[1-10]": 4.46, "[11-2]": 0.0}, "highest_hop": 4, "migration_barrier_eV": {"r²SCAN": 2.07, "PBEsol": 2.07, "RPBE": 1.96}}, "lowest_route_along_[11-2]": {"hops_in_a_repeat": 7, "repeat_A": {"[1-10]": 2.23, "[11-2]": 3.86}, "highest_hop": 5, "migration_barrier_eV": {"r²SCAN": 2.07, "PBEsol": 2.07, "RPBE": 1.96}}}], "result": {"in the perfect crystal": {"carried_in_r²SCAN_by": "In in place of Mo, with one Mo vacancy", "activation_energy_eV": {"r²SCAN": 4.1, "PBEsol": 3.94, "RPBE": 3.66}}, "along [1-10]": {"carried_in_r²SCAN_by": "In in place of Mo, with one Mo vacancy", "activation_energy_eV": {"r²SCAN": 2.2, "PBEsol": 2.03, "RPBE": 2.01}}, "along [11-2]": {"carried_in_r²SCAN_by": "In in place of Mo, with one Mo vacancy", "activation_energy_eV": {"r²SCAN": 2.2, "PBEsol": 2.03, "RPBE": 2.02}}, "segregation_energy_eV_negative_if_bound": {"r²SCAN": -1.16, "PBEsol": -1.03, "RPBE": -1.08}, "easiest_top_over_the_lowest_state_in_the_perfect_crystal_eV": {"r²SCAN": 1.04, "PBEsol": 1.0, "RPBE": 0.92}, "easiest_direction_less_the_perfect_crystal_eV": {"r²SCAN": -1.9, "PBEsol": -1.91, "RPBE": -1.65}, "agreement": "The methods agree on the sign. In r²SCAN, PBEsol and RPBE the activation energy is lower along the boundary. They span 0.26 eV, or 14% of the largest.", "with_the_segregation_energy_counted": {"about": "That difference plus the segregation energy is the change in the activation energy of the flux of In, while it's dilute and in equilibrium with the perfect crystal. A strongly bound one soon fills its sites, and then gains less.", "easiest_direction_less_the_perfect_crystal_eV": {"r²SCAN": -3.06, "PBEsol": -2.94, "RPBE": -2.74}, "agreement": "The methods agree on the sign. In r²SCAN, PBEsol and RPBE that flux has a lower activation energy along the boundary. They span 0.32 eV, or 10% of the largest."}, "log10_rates": {"about": "The common logarithm of (kT/h) exp(−E/kT), per second, with that activation energy as E. The prefactor is assumed, and entropies and correlation are left out, so it may be off by a few powers of ten.", "at_100_C": {"easiest direction": {"r²SCAN": -16.8, "PBEsol": -14.5, "RPBE": -14.3, "spread": 2.5}, "perfect crystal": {"r²SCAN": -42.5, "PBEsol": -40.3, "RPBE": -36.5, "spread": 6.0}}, "at_400_C": {"easiest direction": {"r²SCAN": -3.3, "PBEsol": -2.1, "RPBE": -1.9, "spread": 1.4}, "perfect crystal": {"r²SCAN": -17.5, "PBEsol": -16.4, "RPBE": -14.3, "spread": 3.2}}}}, "structures": {"of": "In in place of Mo, with one Mo vacancy, at the boundary, relaxed in r²SCAN", "cell_A": [[8.9117, 0.0, 0.0], [4.4559, 7.7178, 0.0], [0.0, 0.0, 27.8113]], "boundary_at_z_A": 13.91, "symbols": "Mo Mo Mo Mo Mo Mo Mo Mo Mo Mo Mo Mo Mo Mo Mo Mo Mo Mo Mo Mo Mo Mo Mo Mo Mo Mo Mo Mo Mo Mo Mo Mo Mo Mo Mo Mo Mo Mo Mo Mo Mo Mo Mo Mo Mo Mo Mo Mo Mo Mo Mo Mo Mo Mo Mo Mo Mo Mo Mo Mo Mo Mo Mo Mo Mo Mo Mo Mo Mo Mo Mo Mo Mo Mo Mo Mo Mo Mo Mo Mo Mo Mo Mo Mo Mo Mo Mo Mo Mo Mo Mo Mo Mo Mo Mo Mo Mo Mo Mo Mo Mo Mo Mo Mo Mo Mo Mo Mo Mo Mo Mo Mo Mo Mo Mo Mo Mo Mo In", "lowest_form_A": [[3.34, 1.93, 0.01], [1.06, 0.78, 1.22], [5.52, 3.34, 1.92], [5.62, 3.09, 25.91], [1.17, 0.51, 26.6], [5.57, 5.79, 0.01], [3.29, 4.64, 1.22], [7.74, 7.2, 1.92], [7.85, 6.95, 25.91], [3.4, 4.37, 26.6], [7.8, 1.93, 0.01], [5.51, 0.78, 1.22], [9.97, 3.34, 1.92], [10.08, 3.09, 25.91], [5.63, 0.51, 26.6], [10.03, 5.79, 0.01], [7.74, 4.64, 1.22], [12.2, 7.2, 1.92], [12.31, 6.95, 25.91], [7.85, 4.37, 26.6], [3.28, 2.06, 2.87], [1.06, 0.77, 3.8], [5.51, 3.35, 4.7], [3.28, 2.06, 5.61], [1.05, 0.77, 6.53], [5.5, 3.33, 7.45], [3.28, 2.05, 8.36], [1.04, 0.76, 9.27], [5.5, 3.33, 10.17], [3.27, 2.05, 11.1], [1.04, 0.74, 12.02], [5.48, 3.32, 12.88], [3.28, 2.03, 13.82], [7.74, 4.59, 14.74], [3.36, 1.91, 16.59], [5.67, 3.1, 17.84], [1.17, 0.52, 18.5], [3.42, 1.81, 19.46], [5.63, 3.1, 20.4], [1.18, 0.51, 21.29], [3.41, 1.8, 22.21], [5.63, 3.08, 23.12], [1.17, 0.52, 24.02], [3.4, 1.8, 24.95], [5.51, 5.92, 2.87], [3.29, 4.63, 3.8], [7.74, 7.2, 4.7], [5.51, 5.91, 5.61], [3.28, 4.62, 6.53], [7.74, 7.2, 7.45], [5.5, 5.91, 8.36], [3.28, 4.63, 9.27], [7.73, 7.19, 10.18], [5.49, 5.91, 11.12], [3.28, 4.62, 12.01], [7.72, 7.2, 12.89], [5.45, 5.92, 13.87], [7.7, 7.17, 15.42], [3.29, 4.73, 14.86], [5.61, 5.75, 16.67], [7.88, 6.95, 17.83], [3.41, 4.42, 18.47], [5.6, 5.69, 19.42], [7.86, 6.96, 20.41], [3.41, 4.39, 21.28], [5.62, 5.67, 22.2], [7.86, 6.95, 23.13], [3.4, 4.38, 24.02], [5.63, 5.66, 24.95], [7.74, 2.06, 2.87], [5.51, 0.77, 3.8], [9.96, 3.34, 4.7], [7.74, 2.06, 5.61], [5.51, 0.77, 6.53], [9.96, 3.34, 7.45], [7.73, 2.04, 8.36], [5.5, 0.76, 9.29], [9.96, 3.33, 10.18], [7.73, 2.06, 11.11], [5.51, 0.75, 12.03], [9.99, 3.3, 12.9], [7.77, 2.05, 13.84], [0.93, 0.66, 14.88], [5.49, 3.34, 15.41], [7.86, 1.97, 16.71], [10.09, 3.1, 17.86], [5.66, 0.52, 18.52], [7.87, 1.78, 19.46], [10.1, 3.1, 20.41], [5.64, 0.52, 21.28], [7.86, 1.79, 22.2], [10.09, 3.09, 23.13], [5.63, 0.52, 24.02], [7.86, 1.79, 24.96], [9.97, 5.92, 2.87], [7.74, 4.63, 3.8], [12.19, 7.2, 4.7], [9.96, 5.91, 5.61], [7.74, 4.62, 6.54], [12.18, 7.2, 7.44], [9.96, 5.91, 8.36], [7.72, 4.62, 9.26], [12.18, 7.19, 10.2], [9.95, 5.89, 11.11], [7.72, 4.62, 12.02], [12.16, 7.2, 12.94], [9.96, 5.84, 13.82], [10.02, 3.29, 15.45], [10.0, 5.7, 16.69], [12.32, 6.99, 17.43], [7.86, 4.4, 18.6], [10.13, 5.68, 19.45], [12.32, 6.96, 20.32], [7.86, 4.38, 21.28], [10.1, 5.67, 22.2], [12.32, 6.95, 23.12], [7.86, 4.38, 24.02], [10.09, 5.65, 24.96], [5.88, 0.5, 15.28]], "top_of_the_easiest_route_A": [[3.34, 1.93, 0.01], [1.06, 0.78, 1.22], [5.52, 3.34, 1.92], [5.62, 3.09, 25.91], [1.17, 0.51, 26.6], [5.57, 5.79, 0.01], [3.29, 4.64, 1.22], [7.74, 7.2, 1.92], [7.85, 6.95, 25.91], [3.4, 4.37, 26.6], [7.8, 1.93, 0.01], [5.51, 0.78, 1.22], [9.97, 3.34, 1.92], [10.08, 3.09, 25.91], [5.63, 0.51, 26.6], [10.03, 5.79, 0.01], [7.74, 4.64, 1.22], [12.2, 7.2, 1.92], [12.31, 6.95, 25.91], [7.85, 4.37, 26.6], [3.28, 2.06, 2.87], [1.06, 0.76, 3.8], [5.5, 3.34, 4.7], [3.27, 2.04, 5.61], [1.04, 0.76, 6.53], [5.5, 3.33, 7.44], [3.26, 2.04, 8.37], [1.04, 0.74, 9.25], [5.49, 3.31, 10.17], [3.23, 2.05, 11.1], [1.02, 0.73, 12.02], [5.57, 3.25, 12.75], [3.24, 1.83, 13.86], [0.98, 0.73, 14.88], [3.4, 1.76, 16.78], [5.71, 3.08, 17.77], [1.18, 0.55, 18.55], [3.41, 1.84, 19.47], [5.63, 3.11, 20.39], [1.18, 0.53, 21.29], [3.41, 1.81, 22.21], [5.63, 3.1, 23.13], [1.17, 0.52, 24.03], [3.4, 1.8, 24.96], [5.51, 5.92, 2.87], [3.28, 4.62, 3.8], [7.73, 7.2, 4.7], [5.5, 5.91, 5.61], [3.27, 4.61, 6.53], [7.73, 7.18, 7.44], [5.49, 5.89, 8.37], [3.27, 4.6, 9.28], [7.72, 7.17, 10.15], [5.46, 5.89, 11.1], [3.26, 4.59, 12.15], [7.71, 7.16, 12.76], [5.6, 5.94, 13.87], [7.85, 7.02, 15.2], [3.31, 6.07, 15.27], [5.7, 5.78, 16.78], [7.85, 6.99, 17.71], [3.4, 4.41, 18.43], [5.64, 5.68, 19.46], [7.87, 6.97, 20.39], [3.41, 4.39, 21.27], [5.64, 5.67, 22.21], [7.86, 6.95, 23.12], [3.4, 4.38, 24.02], [5.63, 5.66, 24.96], [7.74, 2.06, 2.87], [5.51, 0.76, 3.8], [9.96, 3.34, 4.7], [7.73, 2.04, 5.6], [5.5, 0.76, 6.53], [9.95, 3.33, 7.45], [7.73, 2.03, 8.37], [5.49, 0.75, 9.27], [9.95, 3.32, 10.19], [7.74, 2.01, 11.09], [5.5, 0.74, 12.02], [9.88, 3.29, 12.9], [7.76, 1.98, 13.95], [10.83, 3.66, 15.27], [5.74, 0.58, 15.63], [7.85, 1.86, 16.66], [10.07, 3.08, 17.68], [5.67, 0.54, 18.56], [7.88, 1.82, 19.48], [10.1, 3.11, 20.38], [5.64, 0.53, 21.3], [7.86, 1.81, 22.2], [10.1, 3.09, 23.12], [5.63, 0.52, 24.03], [7.86, 1.8, 24.96], [9.96, 5.92, 2.87], [7.74, 4.62, 3.8], [12.19, 7.2, 4.7], [9.96, 5.9, 5.61], [7.73, 4.61, 6.53], [12.18, 7.18, 7.45], [9.95, 5.89, 8.36], [7.72, 4.6, 9.27], [12.17, 7.16, 10.2], [9.96, 5.87, 11.09], [7.71, 4.57, 12.02], [12.14, 7.22, 12.92], [9.91, 5.87, 13.78], [7.88, 4.37, 15.65], [9.99, 5.76, 16.74], [12.34, 7.03, 17.68], [7.88, 4.39, 18.56], [10.11, 5.68, 19.46], [12.33, 6.96, 20.38], [7.87, 4.39, 21.3], [10.09, 5.67, 22.21], [12.32, 6.95, 23.12], [7.86, 4.38, 24.03], [10.09, 5.66, 24.95], [4.88, 3.59, 15.29]]}, "run_times": ["search for forms and paths on the learned potential PET-MAD, 25 runs (119 to 129 atoms): 2 to 2,597 s each on 8 vCPUs (AMD EPYC, AMD EPYC 9755, Intel Xeon).", "search for forms and paths on the learned potential PET-MAD, 3 runs (119 to 121 atoms): 20 to 4,623 s each on 16 vCPUs (AMD EPYC, AMD EPYC 9755).", "force constants on the learned potential PET-MAD, from which DFT's optimiser starts, 27 runs (119 to 121 atoms): 26 to 306 s each on 8 vCPUs (AMD EPYC, AMD EPYC 9755, Intel Xeon).", "r²SCAN relaxations of forms, paths and saddles in the DFT code, 29 runs (119 to 121 atoms): 14 to 226 s each on one H100.", "r²SCAN single point, with a search for lower electronic states, in the DFT code, 32 runs (119 to 128 atoms): 32 to 49 s each on one H100.", "PBEsol stresses of the perfect crystal, for its lattice, in the DFT code (1 atoms): 5 s on 16 vCPUs (AMD EPYC).", "PBEsol single point, with a search for lower electronic states, in the DFT code, 13 runs (119 to 128 atoms): 19 to 29 s each on one H100.", "RPBE stresses of the perfect crystal, for its lattice, in the DFT code (1 atoms): 4 s on 16 vCPUs (AMD EPYC).", "RPBE single point, with a search for lower electronic states, in the DFT code, 13 runs (119 to 128 atoms): 16 to 26 s each on one H100.", "r²SCAN single point, with a search for lower electronic states, in the DFT code, 2 runs (120 to 128 atoms): 265 to 537 s each on 16 vCPUs (AMD EPYC).", "PBEsol single point, with a search for lower electronic states, in the DFT code, 2 runs (120 to 128 atoms): 143 to 201 s each on 16 vCPUs (AMD EPYC).", "RPBE single point, with a search for lower electronic states, in the DFT code, 2 runs (120 to 128 atoms): 108 to 193 s each on 16 vCPUs (AMD EPYC).", "r²SCAN relaxations of forms, paths and saddles in the DFT code, 5 runs (127 to 128 atoms): 353 to 1,142 s each on 8 vCPUs (AMD EPYC 9755)."]}